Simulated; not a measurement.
{"formula": "CsCOF3", "space_group": "P2_1/c", "property": "lattice thermal conductivity", "of": {"temperature_K": 600}, "method": {"name": "the phonons' Boltzmann equation with three-phonon, four-phonon and isotope scattering, and wave-like tunnelling between branches, on forces from r²SCAN", "program": "The DFT code, phono3py 4.13 and FourPhonon 1.3, with our own scripts for the force constants", "known_error": "In our tests near 300 K, some in PBEsol, crystals that were too anharmonic for this method or had imaginary modes came out at 0.3 to 4 times the measured value."}, "notes": ["The crystal is taken as perfectly ordered, and any mixing of its elements on one kind of site, as in a solid solution, would usually lower the conductivity, and greatly if their masses differ widely.", "An element's sites are numbered in the order in which the structure lists them.", "Wavevectors q are in the reciprocal axes of the conventional cell.", "The remaining notes are on the crystal's structure and ground state.", "The gap of a halide in r²SCAN is typically 25 to 35% too narrow, by our tests."], "caution": "Some of these results are doubtful; see the notes after them.", "structure": {"cell": {"a": 5.906, "b": 7.764, "c": 9.513, "beta": 90.67}, "sites": [["Cs", "4e", 0.2289, 0.1567, 0.1811], ["C", "4e", 0.2397, 0.7062, 0.0645], ["O", "4e", 0.0689, 0.7076, 0.5818], ["F", "4e", 0.2659, 0.6282, 0.9324], ["F", "4e", 0.2746, 0.5668, 0.1582], ["F", "4e", 0.4504, 0.703, 0.5797]], "relaxed_in": "r²SCAN", "starting_structure": "a calculated one from the Materials Project"}, "values": {"conductivity_W_per_m_K": null}, "ground_state": {"method": "r²SCAN", "program": "dft", "energy_above_hull_meV_per_atom": 0, "magnetic_order": "none"}, "notes_on_the_results": {"notes": ["The conductivity isn't settled, since at 600 K the calculated widths of its phonons are on average 84.4% of their frequencies, counting none as over 100%, and we trust this perturbation theory only up to 8%. Without four-phonon scattering, whose calculated rates are unsure once they are so high, the mean width would be 24.9%. The fitted force constants give no imaginary phonon.", "The solution itself came to 2.35 W/(m K), as a mean over directions. That and the figures below may be far off, and count as no values. In our tests, crystals that were too anharmonic mostly came out at 0.4 to 0.9 times their measured conductivities, but CuI at 4 times. The force constants were fitted to the forces in 70 randomly displaced supercells, with Born charges found by perturbation theory with r²SCAN.", "By direction, the solution came to 2.99 W/(m K) along a, 2.13 along b and 1.93 along c, and its principal values are 1.87, 2.13 and 3.05. The lowest lies 12° from the normal to a and b.", "The heat capacity is 2.01 MJ/(m³ K). In displacements as large as classical thermal motion's, the cubic forces are 21% of the harmonic ones. The strongest bonds set that figure, which says little of a loosely held atom. Over all the modes, most of which carry little heat, the phonons' widths are on average 84.4% of their frequencies, and would be 24.9% without four-phonon scattering. Four-phonon collisions make 91% of the scattering of those that carry the heat.", "Half of the heat is carried by phonons below 858 cm⁻¹, and nine tenths below 944, in a spectrum that reaches 1629 and whose widest gap runs from 978 to 1572. Half is carried by free paths of over 0.02 nm, in modes that hold 1.8% of the heat capacity. Half is carried by phonons that are faster than 1.3 km/s, and half by those that live longer than 0.01 ps. These medians follow whichever modes still carry the heat, so more scattering can raise them.", "By frequency, in steps of 100 cm⁻¹ from zero, the shares of the heat are 39, 3, 0, 0, 4, 1, 0, 1, 17 and 33%, with 3% above 1000. By branch, counted from the lowest at each wavevector, the first 6 carry 6, 21, 1, 1, 1 and 0%, and the other 66 together 69%.", "These are the 8 modes with the largest shares of the heat on this mesh of 245 wavevectors, each with its number of equivalent wavevectors, its frequency, speed and lifetime, and their joint share: branch 2 at q = (0, 1/7, 0), ×2, 8 cm⁻¹, 1.3 km/s, 0.78 ps, 7.2%; branch 67 at q = (1/7, 0, 1/5), ×2, 944 cm⁻¹, 7.2 km/s, 0.03 ps, 4.1%; branch 2 at q = (0, 0, 1/5), ×2, 11 cm⁻¹, 1.5 km/s, 0.25 ps, 3.9%; branch 2 at q = (0, 1/7, 1/5), ×4, 14 cm⁻¹, 1.6 km/s, 0.09 ps, 2.6%; branch 67 at q = (1/7, 0, −1/5), ×2, 933 cm⁻¹, 6.5 km/s, 0.02 ps, 2.4%; branch 2 at q = (1/7, 0, 0), ×2, 13 cm⁻¹, 1.6 km/s, 0.08 ps, 1.9%; branch 67 at q = (1/7, 1/7, 1/5), ×4, 939 cm⁻¹, 5.6 km/s, 0.01 ps, 1.8%; branch 2 at q = (1/7, 0, 1/5), ×2, 10 cm⁻¹, 1.0 km/s, 0.18 ps, 1.2%. The modes nearest Γ also stand for the longer waves that the mesh misses, so their shares, and those of the lowest frequencies, depend on the mesh. The four-phonon rates are sampled at random, so the lifetime and share of a mode that is scattered mostly that way can be far off.", "It would be 4% higher without four-phonon scattering, the same with one isotope of each element, and the same by relaxation times. Tunnelling between modes gives 100% of it, or 2.3 W/(m K), which is left out of the shares of the heat above. In grains of 100 nm, whose walls scatter every phonon, it is 2.35 W/(m K), or 100% as much. That includes 2.3 W/(m K) of tunnelling, which was calculated again with the walls' scattering added to the modes' widths. Of the heat in those grains, tunnelling aside, half is carried below 859 cm⁻¹ and nine tenths below 944, and the lowest three branches carry 29%. With tunnelling, the conductivity within such a grain is 2.99 W/(m K) along a, 2.13 along b and 1.93 along c. Tunnelling isn't calculated again for the mean values without four-phonon scattering and with one isotope of each element, but is held at 2.3 W/(m K).", "By the fitted force constants, the lowest optical mode at Γ is 22 cm⁻¹, with 67% of its kinetic energy on F (35% on F1 and 28% on F2) and 25% on Cs; and the lowest mode of the waves that double the cell, at q = (0, 1/2, 0), is 18 cm⁻¹, with 48% of its kinetic energy on Cs and 42% on F (20% on F1 and 15% on F2). Under 40 cm⁻¹ the fit can be off by tens of cm⁻¹, and can hide a weak instability. A mode can be low because its atoms are heavy, so these shares needn't show which atom is held most loosely.", "At 600 K its phonons are strongly damped. Heat then also shifts their frequencies, which is left out, and can change the value by a third or more. The widths and the four-phonon share may be too high, and the conductivity too low, since the crystal has stiff bonds, with phonons up to 1629 cm⁻¹, and where such bonds swing, as in a molecular ion, this method can overstate four-phonon scattering.", "A separate calculation of its harmonic spectrum, by frozen waves, found no imaginary mode at its own wavevectors."]}, "run_times": {"this_property": ["Drawing of randomly displaced supercells: 3 s on 4 vCPUs (AMD EPYC).", "r²SCAN single point, 74 runs: from 6 s (72 atoms, 3 k-points) to 29 s (120 atoms, 6 k-points) on 16 vCPUs (AMD EPYC), summing to 17 min.", "r²SCAN DFPT permittivity and Born charges with their ground state (24 atoms, 24 k-points, further k-points of its own for the field's response): 20 s on 16 vCPUs (AMD EPYC).", "phono3py and FourPhonon, phonon Boltzmann transport with three-phonon scattering and randomly sampled four-phonon processes, after a fit of force constants to given forces (24 atoms, 245 three-phonon q-points): 5.7 min on 16 vCPUs (Intel Xeon).", "Together these used 6.2 vCPU-hours."]}}